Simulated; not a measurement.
{"formula": "Y2MgS4", "space_group": "Fd-3m", "property": "point defect", "of": {"defect": "interstitial Y"}, "method": {"name": "DD-RSH-CAM supercell at one k-point, with the atoms held where r²SCAN left them after a search in PBEsol, and corrected for its size", "program": "VASP 6.6.1, with our DFT code for the band gap and the permittivities, and pydefect 0.10.1 for the correction"}, "notes": ["Charges from +3 to +1 were calculated, in a supercell of 56 atoms whose images lie 11.1 Å apart. There, at one mean-value k-point, away from Γ, VASP relaxed twelve defect structures with PBEsol, and then, with r²SCAN, the best at each charge that the defect held. A relaxation stops, often at its first step in the second functional, once it is predicted to gain under 4 meV more in the first or 8 meV in the second, and that gain is counted. One that runs out of steps may have up to 50 meV left. The size correction (after Kumagai and Oba) uses a static permittivity of 11.8.", "VASP then ran DD-RSH-CAM on four of the defect's structures and on the perfect cell, with the atoms held. Those are the states that were stable in r²SCAN or might become so, and the hybrid hasn't tested any other charge. The valence-band top is the perfect cell's highest level, moved by r²SCAN's step from its k-point to the true top, and the gap of 3.5 eV is DD-RSH-CAM's by our DFT code. DD-RSH-CAM's share of exact exchange falls from 100% at short range to 20% at long range, which is the inverse of the crystal's electronic permittivity, and is half way between at 0.4 Å.", "The remaining notes are on the crystal's structure and ground state.", "The gap in r²SCAN is typically 20 to 30% too narrow, by our tests."], "caution": "Some of these results are doubtful; see the notes after them.", "values": {"host_band_gap_eV": 3.45, "stable_charges": [3, 2, 1, 0], "further_charges_may_be_stable": true, "transition_levels": [{"charges": "+3/+2", "above_valence_band_eV": 2.63, "below_conduction_band_eV": 0.82}, {"charges": "+2/+1", "above_valence_band_eV": 2.99, "below_conduction_band_eV": 0.46}, {"charges": "+1/0", "above_valence_band_eV": null, "below_conduction_band_eV": null}]}, "structure": {"origin_choice": 2, "cell": {"a": 11.141}, "sites": [["Y", "16c", 0, 0, 0], ["Mg", "8b", 0.375, 0.375, 0.375], ["S", "32e", 0.2456, 0.2456, 0.2456]], "relaxed_in": "r²SCAN", "starting_structure": "a calculated one from the Materials Project"}, "ground_state": {"method": "r²SCAN", "program": "our DFT code", "energy_above_hull_meV_per_atom": 11, "magnetic_order": "none"}, "notes_on_the_results": {"notes": ["As the Fermi level rises through the gap, the defect's charge goes from +3 to +2, then +1, then 0. (+3/+2) lies 2.63 eV above the valence-band top and 0.82 eV below the conduction-band bottom. (+2/+1) lies 2.99 eV above the valence-band top and 0.46 eV below the conduction-band bottom. (+1/0) isn't settled: at a charge of 0, its electron might trap itself in so polar a crystal, and no distortion that would trap it was calculated. It isn't known whether the defect can turn negative.", "Counting from the valence-band top, the study from r²SCAN's energies, in HSE06's gap of 2.8 eV, has (+3/+2) at 2.13 eV; (+2/+1) at 2.47 eV; (+1/0) not settled. That puts (+3/+2) 0.65 eV and (+2/+1) 0.31 eV below HSE06's conduction-band bottom.", "At a charge of +3, it has 6 S at 2.63 to 2.94 Å and 1 Mg at 3.15 Å, and one Mg atom has moved 2.1 Å away from it. At a charge of +2, with one unpaired electron, it has 6 S at 2.66 to 2.92 Å and 1 Mg at 3.09 Å, and one Mg atom has moved 2.1 Å away from it. At a charge of +1, it has 6 S at 2.68 to 2.89 Å and 1 Mg at 3.06 Å, and one Mg atom has moved 2.0 Å away from it.", "Each charge's spin was chosen at a k-point that splits degenerate levels, and in PBEsol unless another came close there, so a higher one may be the true one. Only its likeliest places were calculated, so a lower one may have been missed. At a charge of +3, +2 and +1 it has pushed one Mg so far that it may have taken that atom's site, and left that atom as the interstitial. The two may then cost less apart. Only the nearest neighbours are listed, so longer bonds may be left out."], "on_the_method": {"known_error": "This sort of defect wasn't checked systematically, but donors' levels deeper than 0.1 eV were 0.4 eV from measured ones on average, and anion vacancies' 0.2 eV."}}, "run_times": {"this_property": ["Our DFT code, r²SCAN DFPT permittivity and Born charges with their ground state (14 atoms, 4×4×4 k-mesh, further k-points of its own for the field's response): 12 s on 16 vCPUs (AMD EPYC).", "Our DFT code, RPA@r²SCAN dielectric matrix at one q-point with its ground state (14 atoms, 1 k-point, 1,442 empty bands, 150 eV screening cutoff): 22 s on 16 vCPUs (Intel Xeon).", "Our DFT code, DD-RSH-CAM single point (14 atoms, 3×3×3 k-mesh): 25 s on 16 vCPUs (Intel Xeon).", "Our DFT code, r²SCAN single point (14 atoms, 3×3×3 k-mesh): 5 s on 4 vCPUs (Intel Xeon).", "Our DFT code, HSE06 single point (14 atoms, 3×3×3 k-mesh): 12 s on 16 vCPUs (AMD EPYC).", "Our DFT code, r²SCAN single point with band energies (14 atoms, 4×4×4 k-mesh, bands at 4 k-points): 7 s on 4 vCPUs (Intel Xeon).", "Our DFT code, r²SCAN DFPT Γ-point phonons, permittivity and Born charges with their ground state (14 atoms, 4×4×4 k-mesh, further k-points of its own for the field's response): 35 s on 16 vCPUs (AMD EPYC).", "pydefect, finite-size charge corrections, 23 runs: 1 to 3 s each on 4 vCPUs (AMD EPYC), summing to 53 s.", "Its runs, timed or not, include those on the perfect crystal, and the semilocal search for the defect's structures."]}}